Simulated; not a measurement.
{"series": "adsorption of a growth species, as the face changes (reaction: As₂(g) → As₂*; crystal: InAs; cover: none)", "what_changes": "the face", "about": "These values are gathered from the members' own records, and the series may have further members that aren't given here. A pair of members is compared in the methods that have both. The methods disagree on it if two put it in opposite orders, each by more than any stated margin, and it's otherwise too close to tell if one is within that margin. Signs are counted likewise. A percentage is null where the mean size is within the margin. Agreement between methods doesn't show that they're right.", "quantities": [{"quantity": "the adsorption energy, in eV", "methods_and_checks": ["Plane-wave PAW DFT on slabs in the DFT code, with no zero-point terms. A learned potential proposed the structures, r²SCAN+rVV10 converged them, and any other method is a single point on those. This sort of step hasn't been checked against measurements. Where 17 of our saddles' energies from the gas were set against experiments, mostly for small molecules on silicon and metals, r²SCAN+rVV10 was off by 0.38 eV on average (70% of their mean size), and too low in 16. On the same structures the error was 0.30 eV (55%) in rev-vdW-DF2, 0.28 eV (51%) in RPBE. RPBE has no dispersion term, so can put a state that dispersion binds, as it does a large adsorbed molecule, far too high. The methods' agreement is therefore also counted without it."], "members": [{"member": "(001)-β2(2×4)", "note": "Its own record lists a doubt. It opens a bond of the surface's as it binds.", "r²SCAN+rVV10": -2.0, "HSE06-D3(BJ)": -2.34, "rev-vdW-DF2": -1.69, "RPBE": -1.08}, {"member": "(110)", "note": "Its own record lists a doubt.", "r²SCAN+rVV10": -1.26, "HSE06-D3(BJ)": -1.64, "rev-vdW-DF2": -1.13, "RPBE": -0.32, "ωB97M-V": -0.92}, {"member": "(111)B-2×2", "note": "Its own record lists a doubt. It opens a bond of the surface's as it binds.", "r²SCAN+rVV10": -1.61, "HSE06-D3(BJ)": -1.95, "rev-vdW-DF2": -1.39, "RPBE": -0.84, "ωB97M-V": -1.45}], "agreement": {"margin": 0.03, "all methods but RPBE": {"on_each_member's_sign": {"agree": 3, "disagree": 0}, "on_each_pair's_order": {"agree": 3, "disagree": 0}}, "all methods": {"on_each_member's_sign": {"agree": 3, "disagree": 0}, "on_each_pair's_order": {"agree": 3, "disagree": 0}}, "HSE06-D3(BJ) against r²SCAN+rVV10": {"on_each_member's_sign": {"agree": 3, "disagree": 0}, "on_each_pair's_order": {"agree": 3, "disagree": 0}, "mean_difference": -0.353, "mean_absolute_difference_as_percent_of_the_mean_size": 21.8, "mean_absolute_difference_in_changes_between_members_as_percent_of_their_mean_size": 5.4}, "rev-vdW-DF2 against r²SCAN+rVV10": {"on_each_member's_sign": {"agree": 3, "disagree": 0}, "on_each_pair's_order": {"agree": 3, "disagree": 0}, "mean_difference": 0.22, "mean_absolute_difference_as_percent_of_the_mean_size": 13.6, "mean_absolute_difference_in_changes_between_members_as_percent_of_their_mean_size": 24.3}, "ωB97M-V against r²SCAN+rVV10": {"on_each_member's_sign": {"agree": 2, "disagree": 0}, "on_each_pair's_order": {"agree": 1, "disagree": 0}, "mean_difference": 0.25, "mean_absolute_difference_as_percent_of_the_mean_size": 17.4, "mean_absolute_difference_in_changes_between_members_as_percent_of_their_mean_size": 51.4}, "RPBE against r²SCAN+rVV10": {"on_each_member's_sign": {"agree": 3, "disagree": 0}, "on_each_pair's_order": {"agree": 3, "disagree": 0}, "mean_difference": 0.877, "mean_absolute_difference_as_percent_of_the_mean_size": 54.0, "mean_absolute_difference_in_changes_between_members_as_percent_of_their_mean_size": 23.0}}}]}